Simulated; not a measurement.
{"formula": "Ba2Zn5Si", "space_group": "Cmcm", "property": "electric field gradients and quadrupole couplings", "method": {"name": "r²SCAN", "program": "dft", "known_error": "In our tests on 74 crystals, 83 quadrupole couplings of various elements lay typically 10% from the measured ones, and within 25% four times in five, though small ones can be far off."}, "notes": ["The gradients are for atoms at rest. Vzz is the tensor's principal value of largest size. A coupling is the size of eQVzz/h, for the isotope's tabulated quadrupole moment Q (Stone, IAEA, INDC(NDS)-0833, 2021). A site's number counts its element's sites in the structure's order."], "caution": "Some of these results are doubtful; see the notes after them.", "values": {"sites": {"Ba1": {"Vzz_1e21_V_per_m2": 8.51, "asymmetry": 0.01, "isotope": "137Ba", "quadrupole_coupling_size_MHz": 48.6, "highest_NQR_line_MHz": 24.3}, "Ba2": {"Vzz_1e21_V_per_m2": 3.76, "asymmetry": 0.82, "isotope": "137Ba", "quadrupole_coupling_size_MHz": 21.5, "highest_NQR_line_MHz": 11.9}, "Zn1": {"Vzz_1e21_V_per_m2": 4.64, "asymmetry": 0.86, "Vzz_axis": "along a", "isotope": "67Zn", "quadrupole_coupling_size_MHz": 13.7, "highest_NQR_line_MHz": 3.71}, "Zn2": {"Vzz_1e21_V_per_m2": 2.38, "asymmetry": 0.79, "Vzz_axis": "at 83° to its shortest bond (to Zn)", "isotope": "67Zn", "quadrupole_coupling_size_MHz": 7.03, "highest_NQR_line_MHz": 1.92}, "Zn3": {"Vzz_1e21_V_per_m2": -4.69, "asymmetry": 0.7, "Vzz_axis": "towards a neighbouring Si", "isotope": "67Zn", "quadrupole_coupling_size_MHz": 13.8, "highest_NQR_line_MHz": 3.84}, "Si": {"Vzz_1e21_V_per_m2": -1.71, "asymmetry": 0.36}}}, "structure": {"cell": {"a": 4.899, "b": 16.753, "c": 9.094}, "sites": [["Ba", "4a", 0, 0, 0], ["Ba", "4c", 0, 0.2114, 0.25], ["Zn", "4c", 0, 0.4149, 0.25], ["Zn", "8f", 0, 0.1861, 0.6087], ["Zn", "8f", 0, 0.3526, 0.5172], ["Si", "4c", 0, 0.5647, 0.25]], "relaxed_in": "r²SCAN", "starting_structure": "a calculated one from the Alexandria database"}, "ground_state": {"method": "r²SCAN", "program": "dft", "energy_above_hull_meV_per_atom": 105, "magnetic_order": "none"}, "notes_on_the_results": {"notes": ["At Ba1, Ba2 and Si, a coarser mesh of k-points may change the gradient by up to a quarter, or by 0.04 × 10²¹ V/m² where it is small.", "Where the asymmetry is near 1, Vzz's sign and axis say little."]}, "run_times": {"this_property": ["r²SCAN single point with electric field gradients, 2 runs (16 atoms): 9 s (240 k-points) and 15 s (540 k-points) on 16 vCPUs (AMD EPYC)."]}}